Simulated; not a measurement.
{"formula": "MoSi", "space_group": "Cmcm", "property": "relaxed structure and formation energy", "method": {"name": "r²SCAN", "program": "dft", "known_error": "On alloys and other crystals with few anions or none in our tests, it missed measured formation enthalpies by 0.05 eV per atom and volumes by 1.5% on average. Its competing phases and elements may have used any of our builds. Put on one zero, their energies agreed within 0.13 meV per atom in nine of ten, but about one magnetic run in fifty ended in another state."}, "notes": ["A learned potential took the relaxation's first steps, and DFT finished it. No distortion of lower symmetry was looked for, except any that an order of spins or orbitals brings, so the crystal may be unstable against one.", "The hull is built from a list of measured and predicted phases of these elements, in the same method. Most of those were relaxed by a learned potential and then loosely by DFT, which in a few left the potential's cell as it was.", "In our tests the cohesive energies of 22 transition metals missed by 0.4 eV per atom on average, and a compound carries its elements' errors in proportion.", "The states at the Fermi level are averaged over about 0.1 eV.", "The formation energy is relative to bcc Mo and diamond Si."], "values": {"formation_energy_eV_per_atom": -0.33, "energy_above_hull_meV_per_atom": 100, "cohesive_energy_eV_per_atom": 5.48, "band_gap_eV": 0.0, "states_at_fermi_level_per_eV_per_atom": 0.41, "unenhanced_sommerfeld_coefficient_mJ_per_K2_per_mol_of_atoms": 0.97, "density_g_per_cm3": 7.34, "volume_Å3_per_atom": 14.03, "magnetic_order": "none", "dimensions_of_bonding": 3, "is_polar": false, "nearest_neighbours_Å": {"Mo–Si": 2.45}, "neighbours": {"Mo": "7 Si (1 at 2.45, 2 at 2.52 and 4 at 2.61 Å) and 8 Mo (2 at 3.07, 2 at 3.21 and 4 at 3.24 Å)", "Si": "7 Mo (1 at 2.45, 2 at 2.52 and 4 at 2.61 Å) and 2 Si at 2.56 Å"}, "lowest_mixture_of_other_formulas": [{"formula": "Mo5Si3", "space_group": "I4/mcm", "share_of_atoms": 0.571, "formation_energy_eV_per_atom": -0.399, "structure_is_from": "the Materials Project"}, {"formula": "MoSi2", "space_group": "I4/mmm", "share_of_atoms": 0.429, "formation_energy_eV_per_atom": -0.471, "structure_is_from": "the Materials Project"}], "energy_above_that_mixture_meV_per_atom": 100}, "structure": {"cell": {"a": 3.066, "b": 8.895, "c": 4.116}, "sites": [["Mo", "4c", 0, 0.1387, 0.25], ["Si", "4c", 0, 0.4145, 0.25]], "relaxed_in": "r²SCAN", "before_relaxation": {"source": "a calculated one from the Alexandria database", "space_group": "Cmcm", "cell": {"a": 3.072, "b": 8.939, "c": 4.155}, "sites": [["Mo", "4c", 0, 0.1386, 0.25], ["Si", "4c", 0, 0.4137, 0.25]]}}, "notes_on_the_results": {"notes": ["Another structure of this formula, one from Alexandria in space group P4/nmm, lies 43 meV per atom below the crystal. That structure has a formation energy of −0.373 eV per atom and 13.9 Å³ per atom, and is listed with 4 atoms in its primitive cell. On its own mesh of k-points, that structure's gap is zero in r²SCAN.", "No lower state came from starting with parallel spins."]}, "run_times": {"relaxation_and_ground_state": ["The learned potential PET-MAD, first guess at the structure, which DFT may not use (4 atoms): 10 s on 4 vCPUs (AMD EPYC).", "r²SCAN single point, 4 runs (4 atoms): from 5 s (160 k-points, spin-polarised) to 9 s (576 k-points, spin-polarised, light settings) on 4 vCPUs (AMD EPYC), summing to 27 s.", "r²SCAN relaxation (4 atoms, 648 k-points, 6 steps): 9 s on 4 vCPUs (AMD EPYC).", "r²SCAN relaxation (4 atoms, 3,888 k-points, 4 steps): 12 s on 16 vCPUs (AMD EPYC).", "r²SCAN single point with band energies (4 atoms, 756 k-points, bands at 622 k-points): 10 s on 4 vCPUs (AMD EPYC).", "Together these used 6.9 vCPU-minutes."]}}